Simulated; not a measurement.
{"formula": "RhPtBi6", "space_group": "C2/m", "property": "electric field gradients and quadrupole couplings", "method": {"name": "r²SCAN+rVV10", "program": "dft", "known_error": "In our tests on 74 crystals, 83 quadrupole couplings of various elements lay typically 10% from the measured ones, and within 25% four times in five, though small ones can be far off."}, "notes": ["The gradients are for atoms at rest. Vzz is the tensor's principal value of largest size. A coupling is the size of eQVzz/h, for the isotope's tabulated quadrupole moment Q (Stone, IAEA, INDC(NDS)-0833, 2021, and for Bi arXiv:2503.19488). A site's number counts its element's sites in the structure's order. The gradients are calculated with harder PAW data than usual, which can change the gradients at elements other than Bi by about a tenth.", "Spin–orbit coupling is left out, which can move the gradients at and beside Pt and Bi. In our tests it moved some heavy elements' by next to nothing, and Bi's in Bi₂Se₃ by over half."], "caution": "Some of these results are doubtful; see the notes after them.", "values": {"sites": {"Rh": {"Vzz_1e21_V_per_m2": null}, "Pt": {"Vzz_1e21_V_per_m2": null}, "Bi1": {"Vzz_1e21_V_per_m2": -10.7, "asymmetry": 0.78, "Vzz_axis": "along b", "isotope": "209Bi", "quadrupole_coupling_size_MHz": 110, "highest_NQR_line_MHz": 17.3}, "Bi2": {"Vzz_1e21_V_per_m2": -38.4, "asymmetry": 0.71, "Vzz_axis": "along b", "isotope": "209Bi", "quadrupole_coupling_size_MHz": 391, "highest_NQR_line_MHz": 62.5}, "Bi3": {"Vzz_1e21_V_per_m2": -27.4, "asymmetry": 0.5, "Vzz_axis": "towards a neighbouring Rh", "isotope": "209Bi", "quadrupole_coupling_size_MHz": 279, "highest_NQR_line_MHz": 45.6}, "Bi4": {"Vzz_1e21_V_per_m2": -27.6, "asymmetry": 0.5, "Vzz_axis": "towards a neighbouring Rh", "isotope": "209Bi", "quadrupole_coupling_size_MHz": 282, "highest_NQR_line_MHz": 46.1}}}, "structure": {"cell": {"a": 13.79, "b": 9.754, "c": 9.75, "beta": 135}, "sites": [["Rh", "4e", 0.25, 0.25, 0], ["Pt", "4f", 0.25, 0.25, 0.5], ["Bi", "4i", 0.1563, 0, 0.3121], ["Bi", "4i", 0.1697, 0, 0.012], ["Bi", "8j", 0.0031, 0.343, 0.8403], ["Bi", "8j", 0.1569, 0.1629, 0.6599]], "relaxed_in": "r²SCAN+rVV10", "starting_structure": "a calculated one from the Alexandria database"}, "ground_state": {"method": "r²SCAN+rVV10", "program": "dft", "energy_above_hull_meV_per_atom": 31, "magnetic_order": "none"}, "notes_on_the_results": {"notes": ["In 10²¹ V/m², Vzz comes out as −0.61 (asymmetry 0.62) at Rh and −0.47 (asymmetry 0.79) at Pt. That isn't given as a value, since it changes much with the k-points.", "By Löwdin's projections, Bi2's p orbital along the axis of Vzz holds 1.14 electrons, and the two across it 1.00 each on average; Bi3's p orbital along the axis of Vzz holds 1.11 electrons, and the two across it 1.02 each on average; Bi4's p orbital along the axis of Vzz holds 1.11 electrons, and the two across it 1.02 each on average. These counts move charge from anions to cations, so they compare only between sites with like neighbours, and to about 0.03 electron. In our tests an imbalance of under 0.2 electron followed the gradient poorly."]}, "run_times": {"this_property": ["r²SCAN+rVV10 single point with electric field gradients, 2 runs (16 atoms, 800 eV cutoff): 37 s (192 k-points) and 99 s (448 k-points) on 16 vCPUs (AMD EPYC).", "r²SCAN+rVV10 single point (16 atoms, 192 k-points): 32 s on 16 vCPUs (AMD EPYC).", "Together these used 45 vCPU-minutes."]}}